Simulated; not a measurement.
{"step": "CHCCHCHCHC* → CCHCHCHC* + CH*", "face": "CsCl-type RuSi(110)", "about": "Part of a network of reactions for the thermal atomic layer deposition of RuSi on itself. The slab was cut from the crystal at rev-vdW-DF2's lattice (a = 2.931 Å), and is 6.3 Å thick, with its lowest 50% of atoms held and Ru and Si outermost. In rev-vdW-DF2 it had the lowest surface energy of 8 endings of 5 low-index faces that aren't polar, each in its smallest cell, at chemical potentials midway between those of the film's equilibria with its two neighbouring solids. In rev-vdW-DF2's tests of this slab with Cl, CO and an adatom, a finer k-mesh than the energies' moved an energy of adsorption by up to 0.03 eV (1.5%), a wider cell (where the site was the same) by 0.02 eV (1.1%), and more held layers by 0.04 eV (2.2%), where the percentages are of those energies' mean size. The film is taken to be this form of the crystal, though it may grow in another, or be amorphous.", "method": "Plane-wave PAW DFT in our DFT code. rev-vdW-DF2 made the structures and vibrations, from starts that learned potentials proposed, and r²SCAN+rVV10, optB88-vdW and RPBE are single points on those structures. optB88-vdW is close kin to rev-vdW-DF2, so their agreement shows little, and RPBE has no dispersion, so it binds large fragments too weakly. A star marks what is adsorbed. Each fragment is alone in its cell on a clean face, where a film that grows is crowded and rough. Energies are electronic, with no zero-point energy unless they say so. The slab is Ru32Si32, with its lowest 32 atoms held, in a cell of 0.97 nm² by 25 Å, with a dipole correction. Its k-mesh is 2×2 shifted for structures and 3×3 for energies, which are extrapolated from a Gaussian smearing of 0.2 eV. Each energy had a search for lower electronic states. rev-vdW-DF2's also tested for a magnet, and the other methods have spin only where it found one. Wavenumbers are with the slab held still, so by the reduced mass the stretch of a bond to one of its atoms is too low, by up to about half where that atom is much the lighter. Reactants and products are each at their lowest found, and apart, from runs that aren't among those timed here. Atoms count as bonded within 1.22 times the sum of their covalent radii plus 0.1 Å, and hollows of different stacking aren't told apart.", "search": "The learned potential PET-MAD began 18 scans and 40 guesses with the bonds half made, and refined the lowest, which it also tried at 24 other places. Another learned potential climbed from 32 copies of the lowest tops. DFT tried 2 of the lowest paths, and a lower one may exist. Moves between sites and conformers are taken to be faster than the step. One calculator jumped between all these structures, which is the likely cause of any warning on its trajectory's energy.", "known_errors": ["Against 15 barriers of small molecules on Ru, Rh, Ir and NiAl, derived from measurements (three are those of functionals that match molecular beams, one of them RPBE), the mean absolute error was 0.41 eV (46% of the mean size) in rev-vdW-DF2, 0.50 (55%) in r²SCAN+rVV10, 0.35 (39%) in optB88-vdW and 0.16 (18%) in RPBE. On average rev-vdW-DF2 put the 7 from the gas 0.56 eV (77%) too low, the 5 splittings on the surface 0.29 eV (31%) too low and the 3 recombinations 0.28 eV (22%) too high. In rev-vdW-DF2, 29 differences between them of over 0.2 eV (0.87 on average) were 58% off, and 86% had the right sign. So rev-vdW-DF2 missed our pass mark (0.2 eV and 25%, with differences under 50% off and 85% right in sign). RPBE met it. Trends between faces are barely tested. No measured case had a halogen, a precursor or a large ligand, or was on Mo or a silicide.", "A random 162 steps were searched again on PET-MAD alone, about three times as hard and from another seed. In rev-vdW-DF2 its top was over 0.1 eV lower (about 14% of a typical barrier) in 24, and that much higher in 11. Only 10 of the lower ones were converged saddles that lead to the products, and those were at most 0.5 eV lower.", "As a test of the program alone, VASP made r²SCAN+rVV10 single points on the same structures for 1099 steps of smaller fragments without spin. Its barriers differed from our DFT code's by a mean 0.004 eV (0.6% of their mean size), and by at most 0.03."], "outcome": "The top is a saddle that was converged on DFT's forces, with a negative curvature along its mode. DFT relaxations from its two sides gave the structures before and after it. Those could stop at 0.05 eV/Å, so either may be a shelf and no true minimum.", "top_above_the_reactants_eV": {"rev-vdW-DF2": 1.52, "r²SCAN+rVV10": 1.56, "optB88-vdW": 1.57, "RPBE": 1.7, "range": "0.18 eV, 11% of their mean size (0.05 eV without RPBE)"}, "reaction_energy_eV": {"rev-vdW-DF2": 0.52, "r²SCAN+rVV10": 0.52, "optB88-vdW": 0.55, "RPBE": 0.78, "range": "0.26 eV, 44% of their mean size (0.03 eV without RPBE)", "signs": "agree"}, "rates": {"about": "By transition-state theory, at kT/h over the highest in free energy of the top and the two sides, with no tunnelling, diffusion or count of equivalent paths. Where two fragments meet, a constant is per site, and is to be multiplied by both coverages. The adsorbate's atoms vibrate harmonically on a rigid slab, with imaginary modes and those under 50 cm⁻¹ raised to that, which understates the entropy of what is loosely bound.", "°C": [200, 300, 400], "forward": {"rev-vdW-DF2_zero_point_change_to_the_top_eV": -0.09, "rev-vdW-DF2_prefactor_over_the_top_at_300_°C_per_s": "7.1e+12", "log10_rate_constant_per_s": {"rev-vdW-DF2": [-2.4, 0.3, 2.2], "r²SCAN+rVV10": [-2.9, -0.1, 1.9], "optB88-vdW": [-3.0, -0.1, 1.8], "RPBE": [-4.4, -1.4, 0.8], "range": [2.0, 1.7, 1.4], "range_without_RPBE": [0.6, 0.4, 0.4]}}, "backward": {"rev-vdW-DF2_zero_point_change_to_the_top_eV": -0.03, "rev-vdW-DF2_prefactor_over_the_top_at_300_°C_per_s": "1.3e+13", "log10_rate_constant_per_s": {"rev-vdW-DF2": [2.8, 4.6, 5.9], "r²SCAN+rVV10": [2.3, 4.2, 5.6], "optB88-vdW": [2.6, 4.5, 5.8], "RPBE": [3.5, 5.3, 6.5], "range": [1.2, 1.1, 0.9], "range_without_RPBE": [0.5, 0.4, 0.3]}}}, "in_rev-vdW-DF2": {"apart": {"CHCCHCHCHC*": "C to 2 Ru and 1 Si; C to 1 Ru; C to 1 Ru and 1 Si (×2)", "CH*": "C to 2 Ru and 1 Si", "CCHCHCHC*": "C to 2 Ru and 1 Si (×2); C to 1 Ru"}, "along_the_path": {"before": {"eV_against_the_top_on_the_structures_mesh": -1.48, "parting_C8–C9_Å": 1.4, "bonded": "C to 2 Ru and 1 Si; C to 1 Ru; C to 1 Ru and 1 Si; C to 2 Ru"}, "top": {"eV_against_the_top_on_the_structures_mesh": 0.0, "parting_C8–C9_Å": 2.05, "bonded": "C to 2 Ru and 1 Si (×3); C to 1 Ru"}, "after": {"eV_against_the_top_on_the_structures_mesh": -0.09, "parting_C8–C9_Å": 2.35, "bonded": "C to 2 Ru and 1 Si (×3); C to 1 Ru"}}, "at_the_top": {"bonds_to_the_slab_Å": {"C1–Si(s)": [1.81], "C1–Ru(s)": [2.1, 2.13], "C2–Ru(s)": [2.44], "C8–Si(s)": [1.85], "C8–Ru(s)": [2.12, 2.26], "C9–Si(s)": [1.85], "C9–Ru(s)": [2.09, 2.16]}, "own_bonds_Å": {"C1–C2": 1.41, "C2–C4": 1.46, "C4–C6": 1.37, "C6–C8": 1.44}, "bader_charge_e": -2.9, "bader_charges_e": {"C1": -1.05, "C2": -0.06, "C4": -0.02, "C6": 0.01, "C8": -0.94, "C9": -1.0}, "work_function_eV": {"clean": 5.14, "with_it": 4.64}, "d_band_centre_of_the_bonded_atoms_when_clean_eV": -1.33, "largest_move_of_a_slab_atom_Å": 0.35, "wavenumbers_cm-1": "284i 138 181 223 308 320 358 438 454 470 512 596 635 687 728 786 851 895 918 927 1115 1216 1259 1364 1383 1492 3006 3011 3048 3054", "structure_Å": "C1 0.00 0.00 1.07; C2 0.76 0.46 2.17; H3 1.33 -0.30 2.72; C4 0.59 1.71 2.91; H5 0.87 1.62 3.96; C6 0.12 2.94 2.53; H7 0.02 3.69 3.33; C8 -0.14 3.35 1.17; C9 -1.63 4.77 1.24; H10 -1.71 4.76 2.33; Si(s) -1.21 0.79 -0.02; Ru(s) -0.02 -1.76 -0.08; Ru(s) 1.74 0.45 -0.07; Si(s) 1.04 2.81 -0.14; Ru(s) -1.81 3.09 -0.11; Ru(s) -0.05 5.26 -0.03; Si(s) -2.87 5.51 0.09"}}, "run_times": ["a search for a fragment's poses with the learned potential PET-MAD (74 atoms): 484 s on 16 vCPUs (AMD EPYC).", "a search for a step's saddles with the learned potential PET-MAD (74 atoms): 431 s on 16 vCPUs (AMD EPYC).", "rev-vdW-DF2 search for a saddle and its ends in our DFT code, with the learned potential PET-MAD choosing the steps (74 atoms): 381 s on 16 vCPUs (AMD EPYC).", "rev-vdW-DF2 relaxation of a slab in our DFT code (64 atoms): 22 s on 16 vCPUs (AMD EPYC).", "rev-vdW-DF2 single point on a slab in our DFT code, with a search for lower electronic states, 3 runs (64 to 74 atoms): 13 to 186 s each on 16 vCPUs (AMD EPYC).", "r²SCAN+rVV10 single point on a slab in our DFT code, with a search for lower electronic states, 2 runs (64 to 74 atoms): 79 to 124 s each on 16 vCPUs (AMD EPYC).", "optB88-vdW single point on a slab in our DFT code, with a search for lower electronic states, 2 runs (64 to 74 atoms): 22 to 33 s each on 16 vCPUs (AMD EPYC).", "RPBE single point on a slab in our DFT code, with a search for lower electronic states, 2 runs (64 to 74 atoms): 19 to 26 s each on 16 vCPUs (AMD EPYC).", "searches for saddles and their ends with a learned potential, and not DFT (74 atoms): 35 s on one shared H100.", "rev-vdW-DF2 force constants of an adsorbate by finite differences in our DFT code, 2 runs (74 atoms): 255 to 420 s each on 16 vCPUs (AMD EPYC)."]}